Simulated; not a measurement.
{"property": "capture of carriers at a defect's level", "host": "α-quartz SiO₂", "formula": "SiO2", "space_group": "P3_221", "defect": "C on a site of Si next to N on a site of O", "symbol": "C_Si–N_O", "level": "(+1/0)", "method": "Every value is calculated by DFT, and not measured, in our plane-wave PAW DFT code. Each is under its method's name: the screened hybrid HSE06; DD-r²SCAN, which is r²SCAN with a share of 1/ε∞ = 0.417 of unscreened exact exchange; the middle-range hybrid HISS; or plain r²SCAN, whose gap is too narrow. The cell has 144 sites, on r²SCAN's lattice, with one mean-value k-point and smooth cutoffs centred on 510 eV (HSE06 and HISS) and 540 eV (DD-r²SCAN and r²SCAN). Each charge's start came from a search of many sites, shapes and spins in r²SCAN and HSE06, on an earlier build. HSE06 relaxed those starts. To find two states that a downhill path joins, one charge's structure is then given the other charge and relaxed. Each method relaxed both states at those spins, and followed each along the line through the minima, with closed shells kept unpolarised. Lower electronic states were searched for at both minima's structures, and not at the other points. The points take a looser SCF tolerance than the default, which moved a test's energy by under 0.2 meV. Where the carrier leaves its orbital on the defect, the difference of the two curves is extended as a straight line. Levels have Kumagai and Oba's correction (Phys. Rev. B 89, 195205), and count from that method's own band edges. The ions beyond the cell are added, as a second vibration that a point charge displaces, to the relaxation energies, Huang–Rhys factors, light, barriers and cross-sections. Cross-sections follow Alkauskas, Yan and Van de Walle (Phys. Rev. B 90, 075202), on each method's anharmonic curves. All take HSE06's electron–phonon coupling with the bands within 26 meV of the edge, uncorrected for the cell's charge, and a point charge's Sommerfeld factor at HSE06's harmonic mean mass. That analysis is by our own code. There is no spin–orbit coupling, dispersion term, vibrational entropy or narrowing of the gap by vibrations.", "lab_check": {"result": "This kind missed most of the marks that were set before it was compared with measurements. Only its levels passed. The figures are HSE06's, mostly for Si, Ge and GaN, and no gate oxide or silicon nitride was checked.", "levels": "Passed in HSE06 and DD-r²SCAN, and missed in the other two. 55 of 57 were found, and missed by 0.13 eV on average (10% of the gap), and by up to 0.67. DD-r²SCAN's missed by 0.13, HISS's by 0.18 and r²SCAN's by 0.28. Differences within a host missed by 0.14 eV, which is 90% of their mean size, though those over 0.2 eV had the right sign in 93% of pairs. The only three in oxides (Ga₂O₃ and ZnO) were all about 0.4 eV too shallow (34 to 71% of their depth). HSE06's gaps of GaN and AlN are 8% too narrow, and the other hybrids' 5 to 16% too wide. Oxides' gaps may be further off.", "relaxation_energies": "Missed. 20 were too large by 0.17 eV on average (53% of the measured mean), as an offset and not a factor, and the other hybrids' were larger still. In GaN about 0.07 eV of that comes from how the measured ones are defined. Changes within a host were good to 28%, and those over 0.1 eV had the right sign in 96% of pairs. Ten phonon energies were 37% too low, largely as they leave out the ions beyond the cell.", "light": "Missed. All 16 energies were too low, by 0.45 eV on average (17%; DD-r²SCAN's missed by 12% and HISS's by 11%) and by up to 1.3 in ZnO, though changes over 0.2 eV within a host all had the right sign. Ten widths in GaN were within 11% on average, but their order was unreliable.", "cross_sections": "Missed badly. 30 of 44 got a value. The 16 that release under three times their relaxation energy were off by a median factor of 10, and by up to 10⁵. The other 14 were off by a median factor of about 6,000, and by up to 10¹⁰ or more, nearly all too low, as were all 7 at attractive centres.", "barriers": "Missed. The cross-sections' own had a value for only 11, which missed by 0.02 eV on average, or as much as their size. Of the 16 classical barriers on the curves, 8 were under 0.1 eV, and the rest were 0.12 to 2.3 eV. So a high barrier or a small cross-section here doesn't show that the real capture is slow."}, "known_error": "A random sample, of 69 levels of 25 defects, was repeated in HSE06 in a cell about twice as large, at one k-point. In gaps over 2 eV the levels moved by 0.3% of the gap on average, the relaxation energies by 1.5% of their mean and the barriers by 5% of theirs. In narrower gaps those were 1.3%, 7% and 27%, the last mostly in a few cases. Cross-sections typically moved under twofold, but at worst by over 10⁵ (in Ge). By the later, fuller set of those repeats, about one in nine distances between the minima, and one in seven Huang–Rhys factors, moved by 10% or more. Searching 26 crossings in all coordinates changed their barriers by about 20% of their mean, and lowered 5 by over 0.1 eV. In a small cell, VASP's HSE06 repeated 172 sums of the two relaxation energies to 0.3% of their mean in the wider gaps, and to 0.5% in the narrower. In one more it ended in another electronic state, and was 55% higher. A barrier that rests on an extended curve is rough. Searching 61 defects again, with three times the random moves, found a lower state at 7 of their 183 stable charges (4%).", "definitions": "Q is the mass-weighted distance along the straight line from the higher charge's minimum (x = 0) to the lower's (x = 1). A charge's relaxation energy is its energy at the other's structure above its own minimum. Its phonon energy is from the cell's curvature along Q about that minimum, and its Huang–Rhys factor counts the phonons in its relaxation. A barrier on the curves is the least classical energy at which the two states meet, with the carrier at its band's edge. Tunnelling or a crossing off the line can make a real activation energy far lower, and a repulsive centre's field adds to it. Marcus's is (released − λ)²/4λ, for the mean relaxation energy λ, where the two are within twofold. A capture is inverted if it releases more than the final charge's relaxation energy. Light's energies are vertical ones, between the level and that band's edge. They're given where they lie in the gap and both charges keep the carrier on the defect, and don't show that it glows. A width is at half height, for a Gaussian. It takes one vibration along the line for all those in the cell, and so is narrower than they would give wherever soft and stiff ones both take part. A cross-section is for direct capture by many phonons alone, into one final structure, and is the coefficient over √(3kT/m), with the density-of-states mass. It leaves out capture through excited or hydrogen-like states, other vibrations, Auger capture and light, so a real one can be far larger. The carrier is taken to be in its band, though many oxides trap holes by themselves. A host's atom between the sites, with an empty site beside it, has sometimes just swung aside by about 1 Å, with its bonds whole. A small v is a vacancy.", "notes_with_values_in_HSE06_unless_they_name_another_method": ["Some of these results are doubtful; see the notes after them."], "band_gap_eV": {"HSE06": 7.82, "DD-r²SCAN": 10.58, "HISS": 8.97, "r²SCAN": 6.61}, "level_above_valence_band_eV": {"HSE06": 1.41, "DD-r²SCAN": 2.65, "HISS": 1.89, "r²SCAN": 0.47}, "distance_between_the_minima_u½Å": {"HSE06": 8.3, "DD-r²SCAN": 8.66, "HISS": 8.57, "r²SCAN": 8.01}, "longest_move_of_an_atom_Å": {"HSE06": 0.67, "DD-r²SCAN": 0.66, "HISS": 0.65, "r²SCAN": 0.67}, "part_of_each_relaxation_energy_from_ions_beyond_the_cell_eV": 0.33, "states": [{"charge": 1, "net_spin_μB": 0, "structure_in_HSE06": "One C lies 0.50 Å from a 4-fold site of Si, with 2 O at 1.26 to 1.27 Å and 1 N at 1.40 Å. One N lies 0.82 Å from a 2-fold site of O, with 1 C at 1.40 Å, 1 O at 1.45 Å and 1 Si at 1.89 Å. Those two atoms are 1.40 Å apart.", "relaxation_energy_eV": {"HSE06": 2.11, "DD-r²SCAN": 2.47, "HISS": 2.47, "r²SCAN": 1.45}, "phonon_energy_meV": {"HSE06": 38, "DD-r²SCAN": 39, "HISS": 40, "r²SCAN": 36}, "Huang_Rhys_factor": {"HSE06": 50.0, "DD-r²SCAN": 58.0, "HISS": 56.0, "r²SCAN": 34.0}}, {"charge": 0, "net_spin_μB": 1, "structure_in_HSE06": "One C lies on a 4-fold site of Si, with 3 O at 1.39 Å and 1 N at 1.43 Å. One N lies on a 2-fold site of O, with 1 C at 1.43 Å, 1 Si at 1.74 Å and 1 O at 2.26 Å. Those two atoms are 1.43 Å apart.", "relaxation_energy_eV": {"HSE06": 4.41, "DD-r²SCAN": 4.89, "HISS": 4.68, "r²SCAN": 4.3}, "phonon_energy_meV": {"HSE06": 40, "DD-r²SCAN": 41, "HISS": 41, "r²SCAN": 39}, "Huang_Rhys_factor": {"HSE06": 100.0, "DD-r²SCAN": 110.0, "HISS": 110.0, "r²SCAN": 100.0}}], "electron_capture": {"reaction": "C_Si–N_O(+1) + e⁻ → C_Si–N_O(0)", "centre": "attractive", "energy_released_eV": {"HSE06": 6.41, "DD-r²SCAN": 7.93, "HISS": 7.08, "r²SCAN": 6.14}, "barrier_rests_on_an_extended_curve_in": "HSE06, DD-r²SCAN and HISS", "barrier_on_the_curves_eV": {"HSE06": "0.1 to 0.9, by where the extension begins", "DD-r²SCAN": "0.3 to 0.5, by where the extension begins", "HISS": 0.09, "r²SCAN": "not found, as the level stops moving"}, "Marcus's_barrier_eV": {"DD-r²SCAN": 1.23, "HISS": 0.86}, "emitted_light_eV": {"HSE06": 2.01, "DD-r²SCAN": 3.04, "HISS": 2.4, "r²SCAN": 1.84}, "its_width_at_0_K_eV": {"r²SCAN": 0.51}, "absorbed_light_that_frees_the_carrier_eV": {"DD-r²SCAN": 10.41}, "no_cross_section": "No usable electron–phonon coupling was obtained."}, "hole_capture": {"reaction": "C_Si–N_O(0) + h⁺ → C_Si–N_O(+1)", "centre": "neutral", "energy_released_eV": {"HSE06": 1.41, "DD-r²SCAN": 2.65, "HISS": 1.89, "r²SCAN": 0.47}, "barrier_rests_on_an_extended_curve_in": "HSE06, DD-r²SCAN and r²SCAN", "barrier_on_the_curves_eV": {"HSE06": "0.5 to 0.8, by where the extension begins", "DD-r²SCAN": "0.1 to 0.3, by where the extension begins", "r²SCAN": "0.8 to 1.2, by where the extension begins"}, "Marcus's_barrier_eV": {"DD-r²SCAN": 0.07, "HISS": 0.2}, "emitted_light_eV": {"DD-r²SCAN": 0.17}, "absorbed_light_that_frees_the_carrier_eV": {"HSE06": 5.82, "DD-r²SCAN": 7.54, "HISS": 6.57, "r²SCAN": 4.77}, "no_cross_section": "No usable electron–phonon coupling was obtained."}, "agreement_between_methods": {"the_level_lies": {"in the gap's lower half": "HSE06, DD-r²SCAN, HISS and r²SCAN"}, "the_electron's_capture_is": {"inverted": "HSE06, DD-r²SCAN, HISS and r²SCAN"}, "the_hole's_capture_is": {"not inverted": "HSE06, HISS and r²SCAN", "inverted": "DD-r²SCAN"}, "range_of_λ_among_the_hybrids_as_percent_of_its_mean": 12}, "atoms_in_HSE06": {"orbital_that_takes_the_carrier": "By Löwdin's projections at x = 0.5 and one k-point, which can make like atoms differ, it has 52% on N1 (mostly p) and 32% on O3 (mostly p), and 0% on the half of the atoms that is furthest from the defect.", "bonds_and_near_distances_that_change_most_Å_from_+1_to_0": ["O3–N1 1.451 → 2.264", "O3–C1 2.198 → 1.393", "Si1–N1 1.887 → 1.742", "O1–C1 1.263 → 1.390", "O2–C1 1.269 → 1.391", "Si2–O2 1.719 → 1.630"], "columns": "atom | place at x = 0, in Å from the defect's middle | move to x = 1, in Å | moments at x = 0 and 1, in μB | Bader charges likewise", "nearest_atoms": ["C1 | 0.31 0.62 0.12 | -0.39 -0.35 0.23 | 0.00 0.04 | 2.10 2.08", "N1 | -0.31 -0.62 -0.12 | 0.17 -0.06 -0.61 | 0.00 0.75 | -0.85 -1.17", "O1 | -0.08 1.65 -0.49 | -0.44 -0.15 0.38 | 0.00 0.03 | -1.38 -1.41", "O2 | 1.23 0.79 0.98 | -0.03 -0.31 -0.12 | 0.00 0.01 | -1.39 -1.43", "O3 | -0.90 -0.88 1.18 | 0.00 0.65 0.17 | 0.00 0.05 | -0.99 -1.40", "Si1 | 0.74 -1.84 -1.10 | 0.20 -0.04 -0.28 | 0.00 0.06 | 3.30 3.31", "O4 | 1.61 -0.89 -2.06 | 0.27 -0.33 -0.45 | 0.00 0.03 | -1.67 -1.67", "Si2 | 2.33 0.12 2.11 | -0.10 -0.04 -0.07 | 0.00 0.00 | 3.35 3.35"]}, "curves_in_HSE06": {"columns": "x | Q in u½Å | the cell's energy in eV above its own minimum, of C_Si–N_O(+1) | of C_Si–N_O(0). Brackets mark a point that the curve leaves out, as one charge's electrons are changing their state there or before it, and a dash one that wasn't obtained.", "points": ["-0.41 | -3.40 | 2.587 | (7.137)", "-0.31 | -2.54 | 1.405 | (5.903)", "-0.21 | -1.72 | 0.615 | (5.022)", "-0.13 | -1.04 | 0.215 | (4.517)", "0.00 | 0.00 | 0.000 | (4.077)", "0.17 | 1.38 | 0.278 | (3.787)", "0.33 | 2.77 | 0.857 | 3.112", "0.50 | 4.15 | 1.382 | 2.141", "0.67 | 5.53 | 1.631 | 1.152", "0.83 | 6.92 | (1.657) | 0.338", "1.00 | 8.30 | (1.775) | 0.000", "1.11 | 9.22 | (2.094) | 0.178", "1.20 | 9.98 | (2.585) | 0.609", "1.30 | 10.82 | (3.412) | 1.404", "1.41 | 11.71 | (4.615) | 2.593"]}, "host_crystal": {"primitive_cell_Å": ["4.9192 0.0000 0.0000", "-2.4596 4.2602 0.0000", "0.0000 0.0000 5.4160"], "supercell_matrix": [[-2, 1, 0], [-2, -3, 0], [2, 1, 2]], "nearest_image_Å": 13, "means_over_directions_in_r²SCAN": {"optical_permittivity": 2.4, "static_permittivity": 4.5, "mean_longitudinal_optical_phonon_meV": 124}, "masses_of_one_band_and_valley_in_HSE06": {"electron": {"density_of_states": 0.49, "harmonic_mean": 0.49}, "hole": {"density_of_states": 4.2, "harmonic_mean": 3.0}}}, "notes_on_the_results": {"notes_with_values_in_HSE06_unless_they_name_another_method": ["This C_Si–N_O(+1) lies 0.76 eV above the lowest that was found at that charge, and so is metastable. The level between the two charges' lowest states is at 2.17 eV from the valence band's edge.", "At the other charge's structure C_Si–N_O(+1) has a lower electronic state than the one whose values are given: by 0.80 eV in HSE06 (net spin 2 μB), 1.44 eV in DD-r²SCAN (net spin 2 μB), 1.13 eV in HISS (net spin 2 μB) and 0.63 eV in r²SCAN (net spin 2 μB).", "In HSE06 the range of the electron's barrier includes an extension from a point at which two orbitals seem to mix, which tends to be too high.", "In HSE06, DD-r²SCAN, HISS and r²SCAN the carrier changes its orbital on the defect between the minima. The curves keep to one orbital, so barriers beyond that change are less sure.", "In HSE06, DD-r²SCAN, HISS and r²SCAN an atom moves by over 0.6 Å, so one straight vibration describes the change only roughly.", "In r²SCAN the level stops moving along the line before it reaches the conduction band. An excited state, which an extended curve may follow, or other motions could still take it there, so this doesn't show that electrons are captured slowly.", "In r²SCAN the carrier moves to other atoms on the way to the conduction band, and the curves follow it. Its first orbital might still reach the band.", "A level that involves a strongly relaxed state can depend on the cell. "]}, "run_times": ["HSE06 relaxation and search for lower electronic states in our DFT code, 4 runs (144 atoms): 21 to 46 s each on one H100.", "HSE06 in our DFT code: both charges' relaxations, the points of both curves, and the searches for lower electronic states (144 atoms): 166 s on one H100.", "HSE06 relaxation of the perfect supercell, and band edges in the primitive cell, in our DFT code (144 atoms): 15 s on one H200.", "HSE06 electron–phonon couplings with the band edges in our DFT code (144 atoms): 107 s on one H100.", "DD-r²SCAN in our DFT code: both charges' relaxations, the points of both curves, and the searches for lower electronic states (144 atoms): 289 s on one H100.", "DD-r²SCAN relaxation of the perfect supercell, and band edges in the primitive cell, in our DFT code (144 atoms): 14 s on one H200.", "HISS in our DFT code: both charges' relaxations, the points of both curves, and the searches for lower electronic states (144 atoms): 312 s on one H100.", "HISS relaxation of the perfect supercell, and band edges in the primitive cell, in our DFT code (144 atoms): 24 s on one H200.", "r²SCAN in our DFT code: both charges' relaxations, the points of both curves, and the searches for lower electronic states (144 atoms): 828 s on 32 vCPUs (AMD EPYC 9755).", "r²SCAN relaxation of the perfect supercell, and band edges in the primitive cell, in our DFT code (144 atoms): 10 s on 32 vCPUs (AMD EPYC)."]}